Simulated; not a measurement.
{"formula": "TaVW2", "space_group": "F-43m", "property": "orbital make-up of the electronic states", "method": {"name": "r²SCAN, with Löwdin's projections of the states", "program": "our DFT code", "known_error": "In our tests on 61 crystals, our DFT code and VASP agreed within 0.05 eV on a centre and 1 point on a share nine times in ten, but another choice of orbitals often changes a share by 10 to 60% of itself, and typically moves a centre by 0.1 eV, or by 0.3 for an early metal's d and 0.7 for a metal's p."}, "notes": ["Our DFT code projects the states on free atoms' orbitals, made orthogonal by Löwdin's method, and our own script averages over energy, so counts and shares are approximate.", "A shell's centre is the mean energy of the middle 80% of its filled states, over all its element's atoms, and its marks are the means around their 10% and 90% points. Its count includes its share of the bonds, so a formally empty shell has one too.", "Energies are from the Fermi level, and states are counted down to −17 eV. A shell may have gaps between its marks, so its centre is a mean and needn't be a level. Weight in a distant band can pull a mark far out, and the centre too.", "Densities of states are of both spins, and are converged to about 5%, except beside narrow peaks and in dips. Those at the Fermi level are averaged over about 0.1 eV, so beside a steep edge they take in its tail.", "The rest of the states lies in shells that aren't named, such as most elements' outer s, or in no orbital, as between the atoms. Most metals' empty p shells aren't projected on, so their neighbours' counts and shares take in part of that weight.", "These states are calculated without spin–orbit coupling, which would split Ta 5d and W 5d."], "structure": {"cell": {"a": 6.309}, "sites": [["Ta", "4a", 0, 0, 0], ["V", "4c", 0.25, 0.25, 0.25], ["W", "4b", 0.5, 0.5, 0.5], ["W", "4d", 0.75, 0.75, 0.75]], "relaxed_in": "r²SCAN", "starting_structure": "a calculated one from the Open Quantum Materials Database"}, "values": {"filled_shells": {"Ta 5d": {"electrons_per_atom": 4.1, "centre_eV": -2.12, "lower_mark_eV": -4.3, "upper_mark_eV": -0.4}, "V 3d": {"electrons_per_atom": 3.9, "centre_eV": -1.36, "lower_mark_eV": -3.8, "upper_mark_eV": -0.3}, "W 5d": {"electrons_per_atom": 5.0, "centre_eV": -2.34, "lower_mark_eV": -4.2, "upper_mark_eV": -0.7}}, "states_at_the_fermi_level_per_eV_per_atom": 0.86, "mean_states_per_eV_per_atom_in_ranges_from_the_fermi_level": {"−1.5 to 0 eV": 1.29, "−0.3 to 0 eV": 1.02, "0 to 0.3 eV": 0.62, "0 to 1.5 eV": 0.45}, "shares_at_the_fermi_level_percent": {"V 3d": 38, "W 5d": 27, "Ta 5d": 21, "the rest": 14}, "states_at_the_fermi_level_per_eV_per_atom_of_its_element": {"Ta 5d": 0.72, "V 3d": 1.32, "W 5d": 0.46}}, "ground_state": {"method": "r²SCAN", "program": "our DFT code", "energy_above_hull_meV_per_atom": 62, "magnetic_order": "none"}, "notes_on_the_results": {"notes": ["Within 1.5 eV of the Fermi level the density of states, per eV and atom and averaged over about 0.1 eV, is highest (1.58) at −0.80 eV. It stays above half of that from −2.43 to +0.08 eV, which reaches beyond those 1.5 eV. Within 1.5 eV of the Fermi level it is lowest (0.33) at +0.70 eV."]}, "run_times": {"this_property": ["Our DFT code, r²SCAN single point with density of states (4 atoms, 10×10×10 k-mesh, 18×18×18 k-mesh for the density of states): 13 s on 4 vCPUs (AMD EPYC)."]}}